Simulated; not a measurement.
{"formula": "LiAlO2", "space_group": "P4_12_12", "property": "sound speeds, the Debye temperature, and rough estimates of the thermal conductivity", "method": {"name": "Christoffel's equation for sound, starting from the crystal as relaxed in revPBE+D3", "program": "dft", "run_in": "revPBE+D3", "by_quantity": ["Debye temperature, longitudinal speed of sound, transverse speed of sound: revPBE+D3, from the elastic constants"], "in_general": "The elastic constants, from strained cells in the ground state's own method, give the speeds and the Debye temperature. Cahill's model gives the conductivity of a glass, and Slack's formula a rough one for the crystal, with no scattering calculated and the anharmonicity guessed from Poisson's ratio. In our test on 51 measured crystals, with r²SCAN's elastic constants, Slack's was typically off by a factor of 2.6, either way. The ground state's own program gives the stresses. Our own scripts fit the elastic constants to them, and apply the published formulas."}, "values": {"longitudinal_sound_speed_of_a_polycrystal_in_km/s": 7.82, "shear_sound_speed_of_a_polycrystal_in_km/s": 4.25, "Debye_mean_of_the_sound_speeds_in_km/s": 4.7, "highest_sound_speed_in_any_direction_in_km/s": 8.37, "lowest_sound_speed_in_any_direction_in_km/s": 3.11, "acoustic_impedance_of_a_polycrystal_in_MRayl": 20.7, "Debye_temperature_from_the_elastic_constants_in_K": 643, "least_lattice_thermal_conductivity_at_300_K_by_Cahill's_model_in_W/(m_K)": 1.44, "lattice_thermal_conductivity_at_300_K_by_Slack's_formula_in_W/(m_K)": 5.3}, "structure": {"cell": {"a": 5.143, "c": 6.259}, "sites": [["Li", "4a", 0.1871, 0.1871, 0], ["Al", "4a", 0.8251, 0.8251, 0], ["O", "8b", 0.1683, 0.7931, 0.9809]], "relaxed_in": "revPBE+D3", "starting_structure": "a measured one from the Crystallography Open Database"}, "notes_on_the_results": {"notes": ["Sound, from the elastic constants by the DFT code's revPBE+D3: in a polycrystal 7.82 km/s lengthwise and 4.25 in shear, from a bulk modulus of 98.0 GPa, a shear modulus of 47.8 GPa and a density of 2.64 g/cm³. Its acoustic impedance is 20.7 MRayl.", "The three waves' speeds in km/s are 6.97, 4.89 and 4.77 along a; 8.24, 4.77 and 4.77 along c. Over all directions they range from 3.11 to 8.37.", "Debye temperature: 643 K, from a mean speed of 4.70 km/s, which is over the single crystal's directions and weights the slowest waves most.", "Cahill's model gives 1.44 W/(m K) at 300 K for the conductivity that its lattice would have as a glass, which is roughly the least that it could have.", "Slack's formula gives 5.3 W/(m K) at 300 K, for 16 atoms in the primitive cell and a Grüneisen parameter of 1.71, which is only guessed from Poisson's ratio, 0.29. No scattering of phonons was calculated."]}, "run_times": {"this_calculation": ["revPBE+D3 relaxation in a fixed cell for the elastic constants, 2 runs (16 atoms, 108 k-points, 5 steps): 6 to 10 s each on 16 vCPUs (AMD EPYC).", "revPBE+D3 relaxation in a fixed cell for the elastic constants, 3 runs (16 atoms, 108 k-points): from 9 s (1 step) to 39 s (5 steps) on 4 vCPUs (Intel Xeon), summing to 82 s.", "Together these used 9.7 vCPU-minutes."]}}